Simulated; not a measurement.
{"formula": "Cd4ZnO5", "space_group": "R3m", "property": "electronic permittivity and Born charges", "method": {"name": "HSE06 perturbation theory, with the ions held, on the structure from r²SCAN", "program": "dft", "known_error": "In our tests of HSE06 on 19 crystals without moments, the electronic permittivity was typically 2% from the measured one, and at worst 35% too low."}, "notes": ["The structure's stability wasn't tested in HSE06.", "The remaining notes are on the crystal's structure and ground state.", "The gap of an oxide of Zn, Cd, In or tetravalent Sn in r²SCAN is often half the real one."], "caution": "Some of these results are doubtful; see the notes after them.", "values": {"electronic_permittivity": null, "refractive_index": null, "principal_refractive_indices": null, "birefringence": null, "reflectance_below_the_gap": null, "electronic_polarisability_Å3_per_formula_unit": null, "electronic_permittivity_tensor": null, "born_charges_e": null}, "structure": {"cell": {"a": 3.489, "c": 43.648}, "sites": [["Cd", "3a", 0, 0, 0], ["Cd", "3a", 0, 0, 0.1951], ["Cd", "3a", 0, 0, 0.4025], ["Cd", "3a", 0, 0, 0.5975], ["Zn", "3a", 0, 0, 0.7985], ["O", "3a", 0, 0, 0.0499], ["O", "3a", 0, 0, 0.245], ["O", "3a", 0, 0, 0.4529], ["O", "3a", 0, 0, 0.6475], ["O", "3a", 0, 0, 0.8428]], "relaxed_in": "r²SCAN", "starting_structure": "a calculated one from the Alexandria database"}, "ground_state": {"method": "r²SCAN", "program": "dft", "energy_above_hull_meV_per_atom": 110, "magnetic_order": "none"}, "notes_on_the_results": {"notes": ["The numbers that follow are only as calculated, and are too unsure to count as results. The response to a field didn't converge with the k-points of our usual mesh, and no finer one was run.", "Electronic permittivity ε∞, with the ions held: 4.54 in the plane of a and b and 4.60 along c, with a mean of 4.56. Well below the gap and above the vibrations, the mean gives a refractive index of 2.135, and the birefringence is 0.016, with the higher index for a field along c.", "Born charges in e, as means over directions, with their range over an element's sites: Cd +2.25 to +2.32, Zn +2.25, O −2.28 to −2.27.", "Where the gap without exact exchange is narrow or closed, as it is here, HSE06's electronic permittivity can be far off."]}, "run_times": {"this_property": ["HSE06 single point (10 atoms, 64 k-points): 21 s on 16 vCPUs (AMD EPYC).", "HSE06 DFPT permittivity and Born charges with their ground state (10 atoms, 64 k-points): 14 min on 16 vCPUs (AMD EPYC).", "Together these used 3.7 vCPU-hours."]}}